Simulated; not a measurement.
{"formula": "Ca2RhCuGa", "space_group": "Imm2", "property": "surface energy and work function", "of": {"face": "(1 1 0)", "terminations": ["Ga, with Ca at 0.74 Å beneath it as cut", "Ca, with RhCu at 1.16 Å beneath it as cut"]}, "method": {"name": "r²SCAN on a slab", "program": "dft", "known_error": "In our r²SCAN tests, work functions were 0.2 eV too low on average and up to 0.7 (37 faces of 16 crystals), and five elements' mean surface energies within 21% of measurement; compounds' are untested."}, "notes": ["The surface stress is rough: in our test on one face of a metal, it went from 0.8 to 1.9 N/m with the mesh and the thickness.", "The cut breaks 14.8 Ca–Ga (3.20 to 3.46 Å), 11.1 Ca–Ca (3.52 to 3.57 Å), 7.4 Ca–Cu (3.05 Å), 7.4 Ca–Rh (3.04 Å), 3.7 Cu–Ga (2.53 Å) and 3.7 Rh–Ga (2.48 Å) bonds per nm², for the two new faces together.", "The slab's two sides differ, so its energy and stress are their means, and any pair of numbers is in the order of the terminations.", "The slab is bare and stoichiometric. A learned potential (PET-OMat) chose its cut and starting positions, from which r²SCAN relaxed it, with its middle held. A reconstruction may have been missed, and no other thickness was tried."], "values": {"mean_surface_energy_J_per_m2": 1.1, "work_function_eV": [3.36, 2.48], "mean_tensile_surface_stress_averaged_over_directions_N_per_m": 1.4, "outer_atoms_move_out_from_slab_middle_A": [{"Ga": -0.25}, {"Ca": -0.06}]}, "structure": {"cell": {"a": 4.177, "b": 9.024, "c": 5.445}, "sites": [["Ca", "4d", 0, 0.305, 0], ["Rh", "2a", 0, 0, 0.253], ["Cu", "2a", 0, 0, 0.7477], ["Ga", "2b", 0, 0.5, 0.5088]], "relaxed_in": "r²SCAN", "starting_structure": "a calculated one from the Open Quantum Materials Database", "slab": {"atoms": 20, "thickness_A": 15.2, "surface_cell": {"a": 5.44, "b": 5.67, "gamma": 118.7}}}, "ground_state": {"method": "r²SCAN", "program": "dft", "energy_above_hull_meV_per_atom": 7, "magnetic_order": "none"}, "notes_on_the_results": {"notes": ["Another cut of this face gives 1.07 J/m²."]}, "run_times": {"this_property": ["The learned potential PET-OMat, first guess at the structure, which DFT may not use (5 atoms): 8 s on 4 vCPUs (Intel Xeon).", "The learned potential PET-OMat, screening and relaxations of candidate slabs, 3 runs (at most 112 atoms): from 30 s (1 face) to 93 s (12 faces) on 16 vCPUs, summing to 2.6 min.", "r²SCAN relaxation in a fixed cell, 5 runs (cell with vacuum): from 38 s (15 atoms, 81 k-points, 4 steps) to 92 s (40 atoms, 28 k-points, 5 steps) on 16 vCPUs (Intel Xeon), summing to 4.5 min.", "r²SCAN single point, 7 runs: from 20 s (15 atoms, 169 k-points, cell with vacuum) to 89 s (40 atoms, 60 k-points, cell with vacuum) on 16 vCPUs, summing to 6.5 min.", "r²SCAN single point, 2 runs (5 atoms): 62 s (1,800 k-points) and 2.4 min (1,950 k-points) on 4 vCPUs (Intel Xeon).", "Together these used 3.9 vCPU-hours.", "These runs were for 5 cuts of its faces together."]}}